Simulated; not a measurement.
{"formula": "LuPdGa", "space_group": "Pnma", "property": "relaxed structure and formation energy", "method": {"name": "r²SCAN", "program": "dft", "known_error": "On alloys and other crystals with few anions or none in our tests, it missed measured formation enthalpies by 0.05 eV per atom and volumes by 1.5% on average. Its competing phases and elements may have used any of our builds. Put on one zero, their energies agreed within 0.13 meV per atom in nine of ten, but about one magnetic run in fifty ended in another state."}, "notes": ["A learned potential took the relaxation's first steps, and DFT finished it. No distortion of lower symmetry was looked for, except any that an order of spins or orbitals brings, so the crystal may be unstable against one.", "The hull is built from a list of measured and predicted phases of these elements, in the same method. Most of those were relaxed by a learned potential and then loosely by DFT, which in a few left the potential's cell as it was.", "In our tests the cohesive energies of 22 transition metals missed by 0.4 eV per atom on average, and a compound carries its elements' errors in proportion.", "The states at the Fermi level are averaged over about 0.1 eV.", "The formation energy is relative to hcp Lu (ferromagnetic in r²SCAN, unlike the real metal; the moments lower that metal by about 25 meV per Lu atom), fcc Pd (ferromagnetic in r²SCAN, unlike the real metal; the moments lower that metal by about 10 meV per Pd atom) and α-Ga."], "caution": "Some of these results are doubtful; see the notes after them.", "structure": {"cell": {"a": 6.732, "b": 4.399, "c": 7.542}, "sites": [["Lu", "4c", 0.0129, 0.25, 0.2026], ["Pd", "4c", 0.2799, 0.25, 0.906], ["Ga", "4c", 0.1825, 0.25, 0.5774]], "relaxed_in": "r²SCAN", "before_relaxation": {"source": "a calculated one from the Materials Project", "space_group": "Pnma", "cell": {"a": 6.751, "b": 4.39, "c": 7.518}, "sites": [["Lu", "4c", 0.0135, 0.25, 0.2022], ["Pd", "4c", 0.2799, 0.25, 0.9062], ["Ga", "4c", 0.1819, 0.25, 0.578]]}}, "values": {"formation_energy_eV_per_atom": -0.918, "energy_above_hull_meV_per_atom": 0, "cohesive_energy_eV_per_atom": 4.67, "band_gap_eV": 0.0, "states_at_fermi_level_per_eV_per_atom": 0.5, "unenhanced_sommerfeld_coefficient_mJ_per_K2_per_mol_of_atoms": 1.17, "density_g_per_cm3": 10.44, "volume_Å3_per_atom": 18.61, "magnetic_order": "none", "dimensions_of_bonding": 3, "is_polar": false, "nearest_neighbours_Å": {"Pd–Ga": 2.56, "Lu–Pd": 2.87}, "neighbours": {"Lu": "6 Pd at 2.87 to 3.34 Å, 6 Ga (3 at 3.05, 1 at 3.07 and 2 at 3.15 Å) and 2 Lu at 3.44 Å", "Pd": "4 Ga (3 at 2.56 and 1 at 2.71 Å) and 6 Lu at 2.87 to 3.34 Å", "Ga": "4 Pd (3 at 2.56 and 1 at 2.71 Å) and 6 Lu (3 at 3.05, 1 at 3.07 and 2 at 3.15 Å)"}, "shortest_distances_of_other_pairs_Å": {"Ga–Ga": 3.5, "Pd–Pd": 3.95}, "lowest_mixture_of_other_formulas": [{"formula": "Lu3PdGa5", "space_group": "P-62m", "share_of_atoms": 0.474, "formation_energy_eV_per_atom": -0.791, "structure_is_by_analogy": true}, {"formula": "LuPd2Ga", "space_group": "P6_3/mmc", "share_of_atoms": 0.281, "formation_energy_eV_per_atom": -0.907, "structure_is_from": "OQMD"}, {"formula": "Lu3Pd4", "space_group": "R-3", "share_of_atoms": 0.246, "formation_energy_eV_per_atom": -0.968, "structure_is_from": "the Materials Project"}], "energy_above_that_mixture_meV_per_atom": -51}, "notes_on_the_results": {"notes": ["Learned potentials relaxed some other structures of this formula and put them higher, and DFT didn't calculate them, so one may still be lower. The nearest is in space group P-62m, and is estimated to lie about 5 meV per atom higher.", "The relaxed crystal is itself among the listed phases, one from the Materials Project, and the Materials Project or the COD lists a sample in its space group.", "No lower state came from starting with parallel or opposed spins."]}, "run_times": {"relaxation_and_ground_state": ["r²SCAN single point, 9 runs (12 atoms): from 13 s (160 k-points, light settings) to 1.9 min (400 k-points) on 4 vCPUs, summing to 5.5 min.", "r²SCAN single point, 2 runs (spin-polarised, light settings): 12 s (12 atoms, 144 k-points) and 37 s (24 atoms, 72 k-points) on 16 vCPUs (AMD EPYC).", "r²SCAN single point (24 atoms, 80 k-points, spin-polarised, light settings): 3 s on one H100 GPU.", "r²SCAN relaxation (12 atoms, 168 k-points, 6 steps): 40 s on 4 vCPUs (Intel Xeon 6975P-C).", "r²SCAN relaxation (12 atoms, 400 k-points, 5 steps): 22 s on 16 vCPUs (AMD EPYC).", "r²SCAN single point with band energies (12 atoms, 210 k-points, bands at 198 k-points): 52 s on 4 vCPUs (AMD EPYC).", "Together these used 47 vCPU-minutes and 3 s of an H100."]}}